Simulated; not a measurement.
{"formula": "AgGaSe2", "space_group": "I-42d", "property": "thermal expansion", "method": {"name": "the quasi-harmonic approximation to first order (Grüneisen's relation), by finite displacements in r²SCAN", "program": "The DFT code for the forces and stresses, with our own scripts for the phonons and their sums", "known_error": "In our test of r²SCAN on 31 insulators without moments, mostly simple and all bonded in three dimensions, the mean coefficient near 300 K was typically 9% from the measured one, and nine in ten were within 20%, while the seven whose axes were compared, all uniaxial, were typically 1 × 10⁻⁶/K off along an axis and 4 at worst, which a crystal that expands more may exceed."}, "notes": ["The phonons are frozen waves at 3 special wavevectors, in supercells of up to 32 atoms, with the crystal pulled and pushed by up to 0.8%.", "The modes and the stiffness are kept as at 0 K, so above 300 K a real crystal's coefficient usually rises further than these do.", "The full quasi-harmonic approximation, which lets the crystal soften as it swells and here, as a simplification, takes each frequency as a straight line in the strain, tends to overshoot in insulators.", "The listed modes are at the volume of 0 K, and their Grüneisen parameters are for pressure from all sides. A single mode's is less sure than a group's, above all at a low frequency.", "Left out are defects, melting and other changes of phase, and any anharmonicity beyond the modes' shift with strain.", "A mean coefficient is over the directions, and at one temperature unless a range is named. The bulk moduli are Reuss's bound. Those at 0 and 300 K are the static lattice's at those temperatures' volumes, so they have only the softening that comes from swelling. The modes are grouped by frequency, and their Grüneisen parameters are weighted by heat capacity. Those, the thermal pressures and any compliances are at the volume of 0 K with zero-point motion, and the mean coefficient is the thermal pressure over three times the modulus there.", "Wavevectors q are in the reciprocal axes of the conventional cell.", "The remaining notes are on the crystal's structure and ground state.", "r²SCAN puts Cu's and Ag's filled d levels too high, so such a compound's gap is typically 0.6 to 1.1 eV too narrow, and can close."], "structure": {"cell": {"a": 6.016, "c": 10.995}, "sites": [["Ag", "4a", 0, 0, 0], ["Ga", "4b", 0, 0, 0.5], ["Se", "8d", 0.2823, 0.25, 0.125]], "relaxed_in": "r²SCAN", "starting_structure": "a measured one from the Crystallography Open Database"}, "values": {"mean_linear_expansion_at_300_K_1e-6_per_K": 6.9, "expansion_by_axis_at_300_K_1e-6_per_K": {"a": 13.5, "b": 13.5, "c": -6.2}, "thermal_pressure_by_axis_at_300_K_MPa_per_K": {"a": 1.4, "b": 1.4, "c": 0.92}, "compliances_at_0_K_per_TPa": {"S11 + S12": 19.4, "S13": -14.5, "S33": 36.8}, "mean_linear_expansion_by_temperature_1e-6_per_K": {"100 K": 3.5, "200 K": 6.2, "300 K": 6.9, "400 K": 7.2, "500 K": 7.3, "700 K": 7.5, "1000 K": 7.5, "1300 K": 7.5}, "mean_linear_expansion_from_300_to_1000_K_1e-6_per_K": 7.4, "fully_quasi_harmonic_expansion_at_300_K_1e-6_per_K": 7.3, "mean_gruneisen_parameter_at_300_K": 0.74, "mean_frequency_by_third_of_the_modes_cm-1": {"lowest": 49, "middle": 135, "highest": 228}, "gruneisen_parameter_by_third_of_the_modes": {"lowest": -0.8, "middle": 1.6, "highest": 1.4}, "part_of_mean_expansion_by_third_of_the_modes_1e-6_per_K": {"lowest": -2.5, "middle": 5.2, "highest": 4.3}, "thermal_pressure_at_300_K_MPa_per_K": 1.2, "zero_point_swelling_percent_of_volume": 0.37, "volume_at_300_K_Å3_per_atom": 25.06, "density_at_300_K_g_per_cm3": 5.56, "static_bulk_modulus_GPa": 58, "bulk_modulus_at_0_K_GPa": 56, "bulk_modulus_at_300_K_GPa": 56, "heat_capacity_at_constant_pressure_at_300_K_J_per_K_mol_atoms": 23.9, "specific_heat_at_300_K_J_per_g_K": 0.285, "calculated_wavevectors": [{"at": "q = (1/4, 0, 1/4)", "percent_of_zone": 25.0, "modes_as_cm-1_and_gruneisen_parameter": [[22, -2.6], [27, -3.1], [31, -2.8], [37, -1.5], [49, 0.8], [57, 0.7], [65, 0.5], [77, 0.4], [80, 0.6], [121, 1.6], [127, 1.4], [139, 1.9], [141, 1.5], [153, 1.6], [158, 1.8], [160, 1.8], [174, 1.55], [198, 1.34], [232, 1.36], [233, 1.51], [238, 1.73], [241, 1.51], [244, 1.36], [259, 1.22]]}, {"at": "q = (1/4, 0, 3/4)", "percent_of_zone": 25.0, "modes_as_cm-1_and_gruneisen_parameter": [[29, -3.0], [34, -1.8], [38, -1.1], [45, -0.9], [51, 0.4], [52, 0.0], [69, -0.2], [73, -0.2], [96, 1.0], [121, 1.7], [127, 1.8], [128, 1.4], [138, 2.0], [150, 2.1], [154, 1.6], [158, 2.0], [181, 1.53], [192, 1.44], [235, 1.63], [237, 1.73], [239, 1.27], [245, 1.32], [250, 1.25], [253, 1.24]]}, {"at": "q = (1/2, 1/4, 1/4)", "percent_of_zone": 50.0, "modes_as_cm-1_and_gruneisen_parameter": [[32, -2.2], [34, -1.9], [37, -1.0], [44, -0.5], [50, 0.1], [55, 0.2], [69, 0.0], [76, 0.2], [102, 1.5], [112, 1.6], [127, 1.5], [133, 1.5], [139, 1.9], [150, 1.9], [156, 1.6], [158, 1.9], [181, 1.53], [195, 1.37], [233, 1.55], [235, 1.47], [238, 1.58], [243, 1.42], [247, 1.4], [252, 1.23]]}]}, "measured": ["Measured: bulk modulus 54.8 GPa (chalcopyrite).", "Measured: bulk modulus 59.8 GPa (chalcopyrite).", "Measured: density 5.84 g/cm³ (chalcopyrite, X-ray).", "Measured: density 5.71 g/cm³ (single crystal).", "Measured: linear thermal expansion coefficient 7.1 10⁻⁶/K (300 K).", "Measured: linear thermal expansion coefficient 6.5 10⁻⁶/K (chalcopyrite, 301 K, average over axes, X-ray powder diffraction).", "Measured: linear thermal expansion coefficient -15 10⁻⁶/K (single crystal, along c).", "Measured: volume 24.26 Å³/atom (diffraction).", "Measured: volume 24.42 Å³/atom (diffraction)."], "ground_state": {"method": "r²SCAN", "program": "dft", "energy_above_hull_meV_per_atom": 0, "magnetic_order": "none"}, "notes_on_the_results": {"notes": ["As a check, another set that samples the zone more coarsely (3 special wavevectors, in supercells of up to 32 atoms) gives a mean coefficient of 6.5 × 10⁻⁶/K and a mean Grüneisen parameter of 0.70, both at 300 K. Along an axis the two sets' coefficients differ by up to 0.8 × 10⁻⁶/K. Both sets were chosen by the learned potentials PET-OMAD and PET-MAD, which give 8.2 and 4.8 × 10⁻⁶/K for the mean coefficient at 300 K, on structures that the potentials relaxed and DFT didn't.", "In the coarser set of wavevectors, the Grüneisen parameters of the groups of modes differ by up to 0.16, and their mean frequencies by up to 1%.", "Modes with a negative Grüneisen parameter, which stiffen as the crystal swells, take 2.9 × 10⁻⁶/K from the mean coefficient, which is 29% of what the rest adds. In the coarser set that share is 34%. They lie at 33 cm⁻¹ on average, with 61% of their kinetic energy on Ag.", "In DFT the crystal has no imaginary mode at the wavevectors that were calculated for these numbers, near the volume that zero-point motion gives it. It is stable throughout the zone in the learned potentials PET-OMAD, PET-MAD and PET-OMat, on structures that the potentials relaxed and DFT didn't.", "A separate calculation of its harmonic spectrum, by frozen waves, found no imaginary mode at its own wavevectors."]}, "run_times": {"this_property": ["The learned potential PET-OMAD, relaxation, and quasi-harmonic phonons in supercells (8-atom unit cell): 78 s on 4 vCPUs (AMD EPYC).", "The learned potential PET-MAD, relaxation, and quasi-harmonic phonons in supercells (8-atom unit cell): 3.5 min on 4 vCPUs (AMD EPYC).", "The learned potential PET-OMat, relaxation, and quasi-harmonic phonons in supercells (8-atom unit cell): 95 s on 4 vCPUs (AMD EPYC).", "r²SCAN single point, 12 runs (8 atoms, 245 k-points): 15 to 23 s each on 4 vCPUs (AMD EPYC), summing to 3.8 min.", "r²SCAN single point, 252 runs (32 atoms): from 70 s to 3.1 min (both of those: 72 k-points) on 16 vCPUs, summing to 7.1 h.", "Together these used 114 vCPU-hours."]}}